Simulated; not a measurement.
{"formula": "CaCdCl4", "space_group": "P2/m", "property": "band gap", "method": {"name": "HSE06, without phonons or spin–orbit coupling, but for the values that name the coupling", "program": "dft"}, "notes": ["Coordinates of k are in the reciprocal axes of the conventional cell."], "caution": "The crystal's structure or ground state is in some doubt; see the notes after the results.", "values": {"band_gap_eV": 5.27, "gap_type": "direct", "valence_top_at": "Γ", "conduction_bottom_at": "Γ", "least_direct_gap_eV": 5.27, "band_gap_with_spin_orbit_eV": 5.26}, "structure": {"cell": {"a": 6.812, "b": 3.946, "c": 5.82, "beta": 89.8}, "sites": [["Ca", "1a", 0, 0, 0], ["Cd", "1e", 0.5, 0.5, 0], ["Cl", "2m", 0.3428, 0, 0.2439], ["Cl", "2n", 0.1753, 0.5, 0.7513]], "relaxed_in": "r²SCAN+rVV10", "starting_structure": "a calculated one from the Alexandria database"}, "ground_state": {"method": "r²SCAN+rVV10", "program": "dft", "energy_above_hull_meV_per_atom": 29, "band_gap_eV": 4.44, "magnetic_order": "none"}, "notes_on_the_results": {"notes": ["The valence bands are as high at a point near k = (0, 0.07, 0), to within 0.01 eV.", "The gap with spin–orbit coupling is HSE06's, less the 0.01 eV that the coupling takes from the gap in r²SCAN on this structure.", "The remaining notes are on the crystal's structure and ground state.", "The crystal's relaxation moved far from the starting structure."], "on_the_method": {"known_error": "In our tests on ten ionic halides to which it gave 4 to 6 eV, HSE06 was 1.1 to 2.6 eV narrower than the measured band gap."}}, "run_times": {"this_property": ["HSE06 single point with band energies (6 atoms, 48 k-points, bands at 6 k-points): 12 s on 16 vCPUs (Intel Xeon).", "r²SCAN single point, 2 runs (6 atoms): 13 s (60 k-points) and 25 s (240 k-points) on 4 vCPUs (Intel Xeon).", "r²SCAN single point with band energies, 2 runs (6 atoms, 60 k-points): 5 s (bands at 35 k-points) and 8 s (bands at 131 k-points) on 4 vCPUs (Intel Xeon).", "r²SCAN+SOC single point with band energies (6 atoms, 60 k-points, with a search for the band edges over many further k-points): 10 s on 16 vCPUs (Intel Xeon).", "Together these used 9.3 vCPU-minutes.", "Of these, the runs added for a study of the band edges with spin–orbit coupling (methods run: r²SCAN, r²SCAN+SOC) used 6.1 vCPU-minutes.", "A calculation may also rest on runs that weren't added for it."]}}